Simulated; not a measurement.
{"material": "amorphous SiO₂/largely crystalline HfO₂ with an oxide layer of 75% Nd and 25% Mo", "family": "dipole layers between amorphous silica and largely crystalline hafnia", "design": {"dopant": "Nd", "codopant": "Mo", "share": 25}, "added_cations_1e14_per_cm2": {"Mo": 1.81, "Nd": 5.44}, "method": "Learned potentials made this structure. NEP89 quenched the two films, and PET-MAD relaxed them, and then, with every mass set to 25 u, melted the middle of the stack at 5000 K, held it at 3200 K for 4.5 ps, cooled it to 1400 K in 9 ps and then to 100 K, and relaxed it. r²SCAN in our DFT code at 500 eV (PAW, Γ point, dipole correction) then relaxed it for up to 12 steps, towards 0.12 eV/Å. Atoms tagged 0 stayed where the potentials put them, and those tagged 2 moved as one body. The undoped stacks' and crystalline oxides' values were calculated beforehand in our DFT code, with the same PAW files. A threshold shift is the vacuum step of a blank, which is the same stack with a layer of HfO₂, less this stack's. The learned potential is poor for open 4f shells, so it melted La in place of Nd, and only the DFT relaxation tells the two apart. There Nd is trivalent, with its 4f electrons held in the core, so their levels are left out of the gap.", "check_against_measurements": "This method missed its check: for six elements, differences between mean shifts were 0.32 V off, where 0.25 was allowed and predicting no change gives 0.44. That supports a large change's direction, and not its size. The other quantities are unchecked. No measured shift was compared for Mo. No measured shift was compared for Nd.", "limits": "There is no silicon channel, gate metal or fixed charge, and the layer was put at the interface by hand. The potentials have no explicit long-range electrostatics. PET-MAD's energies favour large dipoles more than r²SCAN's do, so it probably exaggerates differences between layers. The slab's free faces can set its gap. The melt's height is fixed by an assumed volume for each oxide, which the added thickness mostly repeats.", "note": "This is one small glass. Its step scatters from glass to glass by 0.6 to 1.2 V, depending on the layer, so only the mean of many is a prediction. A state's shares are as our DFT code divides it among the atoms, and another division would give other shares.", "caution": "Some of these results are doubtful; see the notes after them.", "zero_of_the_shifts": "The blank only adds HfO₂ to HfO₂, which should shift nothing, yet its vacuum step lies 0.26 ± 0.05 V from that of the stack with no layer, for an unknown cause. So the zero of these shifts is unsure by about that much, and those from the blank were mostly more negative than the measured ones.", "threshold_shift_of_all_cells_V": {"mean": -0.444, "standard_error": 0.076, "cells": 126, "mean_from_the_stack_with_no_layer": -0.181}, "r2SCAN": {"vacuum_step_hafnia_less_silica_eV": -0.262, "slab_gap_eV": 2.441, "highest_filled_state_shares": {"O": 0.94, "Si": 0.0, "Hf": 0.06, "Nd": 0.0, "Mo": 0.0}, "lowest_empty_state_shares": {"O": 0.37, "Si": 0.0, "Hf": 0.04, "Nd": 0.02, "Mo": 0.57}, "threshold_shift_V": -1.378, "largest_force_left_eV_per_angstrom": 0.116, "dopants": {"Mo": {"effective_coordination_number": 4.25, "oxygen_bond_angstrom": 1.798, "share_of_its_oxygens_on_Si": 0.0, "share_of_its_oxygens_on_Hf": 0.67}, "Nd": {"effective_coordination_number": 5.4, "oxygen_bond_angstrom": 2.399, "share_of_its_oxygens_on_Si": 0.32, "share_of_its_oxygens_on_Hf": 0.68}}, "Si_O_Si_bridges": 43, "oxygens_on_one_Si": 11, "O_O_bonds": 0}, "HSE06_on_that_structure": {"vacuum_step_hafnia_less_silica_eV": -0.285, "slab_gap_eV": 3.489}, "structure_from_the_learned_potentials": {"cell_angstrom": [10.5, 10.5, 30.0], "elements": "O O Si O Si O Si O O O O Si O Si O O Si O O O O O O Si O O O O Si O O O Si Si Si O O Si O O Si O Si O O Si Si O O Si O Si Si O Si Si O O O O O O O O O O O Si O O Si Si O O Hf Hf O O O Hf Hf O O O O Hf Hf O Hf O Hf Hf O O O O O O O Hf Hf O O O O O O O O O Hf Hf O O O Hf Hf O O Hf O Hf O O O O Hf O Hf Hf O Hf Hf O O O O O Hf O Hf O O O O O O Nd O O Nd Nd Nd O O O O Nd O Mo O O Mo Nd O O O", "tags": "00001100111011010101000000110000100001011011001110101111010001100100101011122122111212212221211121221111211112211212122221222111222112221212122111111111111111111111111", "positions_angstrom": [[2.664, 7.051, 7.678], [5.564, 3.476, 8.149], [6.219, 0.589, 7.179], [2.446, 10.055, 9.089], [4.544, 3.649, 12.247], [8.129, 0.026, 10.671], [6.163, 3.412, 6.649], [1.375, 8.033, 5.645], [8.807, 9.679, 13.391], [6.901, 6.844, 10.439], [0.163, 5.755, 13.445], [8.824, 4.387, 7.467], [5.554, 6.832, 12.833], [7.376, 2.67, 12.256], [7.292, 1.156, 8.291], [1.9, 6.13, 11.681], [5.41, 6.345, 6.155], [3.785, 7.113, 10.036], [6.736, 7.254, 5.846], [0.269, 0.024, 10.236], [0.376, 8.959, 7.896], [8.032, 5.595, 8.147], [9.531, 3.603, 8.707], [0.558, 3.048, 8.729], [3.46, 4.846, 8.728], [6.916, 9.828, 6.445], [8.184, 6.63, 12.726], [5.601, 0.7, 10.408], [0.179, 8.973, 6.298], [4.008, 6.889, 5.461], [3.392, 2.081, 8.749], [5.607, 4.732, 5.831], [1.837, 5.461, 13.212], [7.649, 8.38, 6.637], [3.836, 6.4, 8.605], [9.908, 4.815, 6.326], [5.872, 1.86, 6.182], [0.581, 1.299, 11.163], [5.21, 6.528, 7.754], [1.287, 8.084, 10.22], [2.236, 2.297, 13.178], [7.77, 8.082, 8.247], [6.842, 7.287, 12.035], [9.436, 6.752, 9.958], [9.162, 8.438, 5.999], [3.307, 0.58, 8.127], [8.023, 6.837, 9.225], [2.041, 1.202, 11.93], [10.033, 1.583, 12.317], [0.934, 4.253, 6.221], [3.815, 4.871, 12.955], [4.21, 3.451, 9.013], [7.103, 1.086, 9.93], [7.109, 1.113, 12.808], [1.003, 9.381, 9.326], [7.852, 10.186, 12.253], [0.987, 2.714, 5.599], [4.418, 3.478, 10.645], [1.383, 4.032, 7.75], [1.86, 5.415, 5.587], [4.829, 0.07, 7.875], [0.8, 2.75, 10.295], [7.523, 2.541, 10.63], [2.594, 0.757, 6.672], [7.766, 3.491, 6.667], [3.389, 10.26, 15.667], [0.278, 0.039, 5.792], [2.464, 6.873, 6.058], [6.685, 8.982, 12.123], [0.528, 1.597, 7.981], [2.557, 7.508, 11.052], [1.073, 1.298, 6.451], [5.001, 7.92, 15.56], [1.248, 3.276, 17.519], [3.958, 5.128, 20.485], [2.722, 8.56, 24.118], [1.252, 8.563, 22.725], [0.737, 9.44, 14.562], [9.223, 8.571, 22.517], [2.724, 1.558, 24.118], [4.66, 9.151, 17.099], [1.534, 3.782, 12.898], [8.576, 3.561, 12.909], [1.577, 10.311, 24.539], [2.233, 1.252, 19.279], [2.724, 5.056, 24.116], [0.14, 3.309, 23.002], [0.283, 7.959, 18.864], [7.977, 5.061, 24.102], [4.021, 6.808, 24.488], [5.386, 6.81, 23.012], [6.978, 5.276, 20.047], [4.02, 10.309, 24.493], [3.108, 9.309, 18.348], [7.61, 0.516, 19.85], [5.383, 8.024, 18.625], [9.223, 1.56, 22.52], [9.615, 4.19, 15.3], [1.255, 5.058, 22.719], [5.384, 10.31, 23.015], [9.09, 1.651, 20.479], [9.1, 1.541, 15.536], [10.086, 1.78, 18.713], [7.885, 7.17, 19.867], [3.969, 8.564, 22.532], [8.257, 8.904, 17.831], [2.494, 4.02, 19.643], [2.306, 9.385, 20.709], [7.655, 5.433, 18.05], [6.499, 8.561, 22.719], [5.388, 3.309, 23.012], [9.147, 7.049, 18.156], [7.89, 3.386, 19.924], [6.501, 1.558, 22.726], [1.431, 1.86, 14.481], [0.142, 6.81, 23.001], [5.982, 4.798, 16.964], [9.274, 6.813, 24.47], [6.831, 10.308, 24.537], [7.976, 8.561, 24.104], [9.227, 5.062, 22.517], [10.001, 2.534, 14.182], [1.576, 3.31, 24.539], [9.272, 10.313, 24.481], [3.973, 1.557, 22.532], [5.373, 9.906, 20.607], [8.76, 5.87, 14.586], [5.344, 6.638, 20.932], [7.978, 1.559, 24.108], [0.138, 10.313, 23.005], [4.021, 3.306, 24.488], [6.948, 9.098, 19.349], [1.064, 9.735, 19.318], [6.501, 5.061, 22.718], [6.832, 3.314, 24.533], [1.579, 6.807, 24.534], [4.184, 5.166, 16.227], [9.271, 3.312, 24.473], [4.583, 6.297, 14.526], [3.973, 5.056, 22.532], [3.926, 8.461, 20.229], [1.255, 1.561, 22.723], [6.833, 6.812, 24.532], [10.344, 0.025, 20.737], [5.345, 3.597, 20.901], [5.292, 5.025, 18.895], [5.978, 10.422, 17.791], [8.961, 9.728, 15.686], [6.493, 2.958, 17.276], [9.164, 7.18, 15.976], [1.978, 5.808, 17.646], [4.47, 10.352, 12.112], [9.88, 5.154, 11.35], [2.96, 6.666, 19.669], [10.307, 5.386, 18.024], [3.145, 8.6, 12.056], [0.228, 3.079, 20.751], [8.982, 3.388, 17.411], [6.807, 5.482, 15.205], [1.284, 2.696, 19.194], [0.651, 10.214, 17.155], [2.53, 6.294, 14.393], [1.777, 9.504, 15.936], [5.746, 1.797, 19.324], [3.872, 2.318, 13.052], [6.088, 3.553, 12.652], [2.059, 7.848, 16.401]]}, "structure_after_r2SCAN": {"cell_angstrom": [10.5, 10.5, 30.0], "elements": "O O Si O Si O Si O O O O Si O Si O O Si O O O O O O Si O O O O Si O O O Si Si Si O O Si O O Si O Si O O Si Si O O Si O Si Si O Si Si O O O O O O O O O O O Si O O Si Si O O Hf Hf O O O Hf Hf O O O O Hf Hf O Hf O Hf Hf O O O O O O O Hf Hf O O O O O O O O O Hf Hf O O O Hf Hf O O Hf O Hf O O O O Hf O Hf Hf O Hf Hf O O O O O Hf O Hf O O O O O O Nd O O Nd Nd Nd O O O O Nd O Mo O O Mo Nd O O O", "tags": "00001100111011010101000000110000100001011011001110101111010001100100101011122122111212212221211121221111211112211212122221222111222112221212122111111111111111111111111", "positions_angstrom": [[2.664, 7.051, 7.678], [5.564, 3.476, 8.149], [6.219, 0.589, 7.179], [2.446, 10.055, 9.089], [4.726, 3.558, 12.194], [8.201, -0.068, 10.637], [6.163, 3.412, 6.649], [1.375, 8.033, 5.645], [9.072, 9.6, 13.314], [7.039, 6.871, 10.399], [0.418, 5.718, 13.34], [8.824, 4.387, 7.467], [5.758, 6.654, 12.684], [7.576, 2.633, 12.192], [7.292, 1.156, 8.291], [2.121, 6.099, 11.651], [5.41, 6.345, 6.155], [3.871, 7.157, 10.001], [6.736, 7.254, 5.846], [0.286, -0.003, 10.2], [0.376, 8.959, 7.896], [8.032, 5.595, 8.147], [9.531, 3.603, 8.707], [0.558, 3.048, 8.729], [3.46, 4.846, 8.728], [6.916, 9.828, 6.445], [8.443, 6.607, 12.576], [5.674, 0.619, 10.504], [0.179, 8.973, 6.298], [4.008, 6.889, 5.461], [3.392, 2.081, 8.749], [5.607, 4.732, 5.831], [2.114, 5.355, 13.158], [7.649, 8.38, 6.637], [3.836, 6.4, 8.605], [9.908, 4.815, 6.326], [5.872, 1.86, 6.182], [0.688, 1.255, 11.106], [5.21, 6.528, 7.754], [1.385, 8.088, 10.276], [2.434, 2.194, 13.06], [7.77, 8.082, 8.247], [7.043, 7.246, 11.988], [9.584, 6.74, 9.828], [9.162, 8.438, 5.999], [3.307, 0.58, 8.127], [8.13, 6.844, 9.192], [2.188, 1.178, 11.778], [10.166, 1.472, 12.29], [0.934, 4.253, 6.221], [3.964, 4.772, 12.894], [4.21, 3.451, 9.013], [7.139, 0.997, 9.94], [7.362, 1.089, 12.817], [1.034, 9.34, 9.33], [8.054, 10.143, 12.248], [0.987, 2.714, 5.599], [4.521, 3.458, 10.609], [1.383, 4.032, 7.75], [1.86, 5.415, 5.587], [4.829, 0.07, 7.875], [0.82, 2.759, 10.29], [7.619, 2.452, 10.577], [2.594, 0.757, 6.672], [7.766, 3.491, 6.667], [4.037, 10.214, 15.077], [0.278, 0.039, 5.792], [2.464, 6.873, 6.058], [6.858, 8.929, 12.215], [0.528, 1.597, 7.981], [2.699, 7.539, 11.073], [1.073, 1.298, 6.451], [5.514, 7.876, 15.235], [1.814, 3.291, 17.097], [4.595, 5.013, 20.148], [3.479, 8.419, 23.757], [2.009, 8.422, 22.363], [1.255, 9.259, 14.23], [9.98, 8.43, 22.156], [3.481, 1.417, 23.756], [5.291, 9.115, 16.781], [1.713, 3.686, 12.857], [8.815, 3.558, 12.724], [2.334, 10.171, 24.177], [2.89, 1.212, 18.778], [3.48, 4.915, 23.754], [0.897, 3.169, 22.641], [1.068, 7.85, 18.366], [8.734, 4.921, 23.741], [4.778, 6.668, 24.126], [6.143, 6.67, 22.651], [7.616, 5.19, 19.729], [4.777, 10.168, 24.132], [3.794, 9.33, 18.028], [8.303, 0.44, 19.542], [6.039, 7.967, 18.263], [9.98, 1.42, 22.159], [9.84, 4.174, 15.138], [2.012, 4.918, 22.358], [6.141, 10.17, 22.653], [9.835, 1.52, 20.131], [9.492, 1.497, 15.457], [10.742, 1.7, 18.334], [8.533, 7.096, 19.536], [4.726, 8.424, 22.171], [9.038, 8.93, 17.625], [3.139, 4.004, 19.199], [2.995, 9.349, 20.361], [8.216, 5.374, 17.694], [7.255, 8.421, 22.357], [6.144, 3.169, 22.65], [9.777, 6.978, 17.872], [8.546, 3.272, 19.567], [7.258, 1.418, 22.364], [1.656, 1.696, 14.355], [0.899, 6.67, 22.639], [6.507, 4.675, 16.709], [10.03, 6.673, 24.109], [7.587, 10.168, 24.175], [8.732, 8.421, 23.742], [9.983, 4.922, 22.156], [10.249, 2.522, 14.061], [2.333, 3.17, 24.177], [10.029, 10.172, 24.119], [4.73, 1.416, 22.17], [6.075, 9.829, 20.296], [9.071, 5.873, 14.431], [6.056, 6.501, 20.584], [8.735, 1.419, 23.746], [0.895, 10.172, 22.644], [4.778, 3.165, 24.126], [7.613, 9.052, 19.012], [1.799, 9.676, 18.916], [7.258, 4.921, 22.356], [7.588, 3.173, 24.172], [2.336, 6.667, 24.172], [4.634, 5.134, 16.161], [10.028, 3.171, 24.112], [4.878, 6.206, 14.435], [4.729, 4.916, 22.17], [4.608, 8.396, 19.926], [2.011, 1.421, 22.362], [7.589, 6.672, 24.17], [11.047, -0.108, 20.339], [6.022, 3.485, 20.542], [5.919, 4.954, 18.609], [6.653, 10.348, 17.456], [9.662, 9.704, 15.511], [7.08, 2.859, 17.045], [9.615, 7.175, 15.764], [2.513, 5.878, 17.448], [4.75, 10.244, 12.352], [10.118, 5.22, 11.285], [3.628, 6.624, 19.403], [10.857, 5.291, 17.884], [3.333, 8.572, 12.105], [0.945, 2.964, 20.377], [9.533, 3.352, 17.259], [7.111, 5.472, 14.942], [1.931, 2.663, 18.742], [1.338, 10.186, 16.763], [2.758, 6.082, 14.441], [2.414, 9.486, 15.495], [6.5, 1.72, 19.05], [4.067, 2.21, 12.968], [6.267, 3.49, 12.607], [2.835, 7.91, 16.1]]}, "notes_on_the_results": {"known_limit": "Where our DFT code holds a lanthanide's 4f shell in the core, it uses pslibrary's PAW files with an added f projector. That projector was set by agreement with VASP, so a repeat in VASP isn't wholly independent. "}, "run_times": ["melt and quench of 2 cells with the learned potential PET-MAD, 64 runs (167 atoms): 3,159 to 6,174 s each on 4 vCPUs (AMD EPYC).", "r²SCAN relaxation in our DFT code, 128 runs (167 atoms): 173 to 892 s each on 16 vCPUs (AMD EPYC, Intel Xeon).", "HSE06 single point in our DFT code, 4 runs (167 atoms): 528 to 905 s each on 16 vCPUs (AMD EPYC)."]}